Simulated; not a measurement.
{"formula": "WO3", "space_group": "P2_1/c", "property": "the gap and the moments in a hybrid functional", "method": {"name": "a hybrid functional, starting from the crystal as relaxed in r²SCAN", "program": "dft", "settings": {"hybrid": "r2SCAN0"}, "run_in": "r²SCAN0", "as_run": ["The DFT code calculated the crystal as relaxed in r²SCAN, with no atom moved, in r²SCAN0, which has 25% exact exchange at every range, with the rest of exchange and correlation from r²SCAN."], "in_general": "Bands and any moments are made self-consistent in the hybrid from the ground state's magnetic order, with atoms held and without spin–orbit coupling. The less a crystal screens, the more exact exchange it needs. In our tests against 125 nonmagnetic solids' measured gaps, HSE06 was mostly nearer where PBE0 gave under 5 eV, which averaged 0.5 too wide. PBE0 was nearer above. Beyond 6.5 eV both fell short. The DFT code gives the levels and the moments, and our own scripts find the band edges among them."}, "notes": ["The DFT code calculated the crystal as relaxed in r²SCAN, with no atom moved, in r²SCAN0, which has 25% exact exchange at every range, with the rest of exchange and correlation from r²SCAN."], "values": {"band_gap_by_r²SCAN0_in_eV": 3.91}, "structure": {"cell": {"a": 7.341, "b": 7.554, "c": 10.603, "beta": 133.12}, "sites": [["W", "4e", 0.0331, 0.0301, 0.2807], ["W", "4e", 0.4688, 0.5255, 0.7168], ["O", "4e", 0.0229, 0.2406, 0.7353], ["O", "4e", 0.2134, 0.0106, 0.9951], ["O", "4e", 0.2238, 0.0355, 0.5055], ["O", "4e", 0.2787, 0.5339, 0.2787], ["O", "4e", 0.2801, 0.5336, 0.7807], ["O", "4e", 0.5026, 0.7405, 0.2206]], "relaxed_in": "r²SCAN", "starting_structure": "a measured one from the Crystallography Open Database"}, "notes_on_the_results": {"notes": ["Band gap (r²SCAN0): 3.91 eV, direct, at Γ. r²SCAN's own gap is 2.04 eV, and direct."]}, "run_times": {"this_calculation": ["r²SCAN0 single point with band energies (32 atoms, 3×3×3 k-mesh, bands at 6 k-points): 82 s on 16 vCPUs (Intel Xeon)."]}}